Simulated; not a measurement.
{"formula": "Y3Rh8Sn", "space_group": "R3m", "property": "plasma frequency and Fermi velocity", "method": {"name": "r²SCAN", "program": "The DFT code and BoltzTraP2 26.3.1", "known_error": "In our tests on 28 metals, its plasma frequencies missed the measured ones by 13% in the median and were mostly too high, most of all in the magnets Fe and FeSn, at 1.7 and 2.6 times the measured."}, "notes": ["BoltzTraP2 interpolated the bands from 290 irreducible k-points. The sums over the Fermi surface are at 300 K, without spin–orbit coupling. The plasma frequency is Drude's, unscreened. All electrons are taken to have one mean free path λ, which isn't calculated. Correlations that make electrons heavier are left out."], "structure": {"cell": {"a": 5.274, "c": 25.908}, "sites": [["Y", "3a", 0, 0, 0], ["Y", "3a", 0, 0, 0.1278], ["Y", "3a", 0, 0, 0.5083], ["Rh", "3a", 0, 0, 0.3153], ["Rh", "3a", 0, 0, 0.8157], ["Rh", "9b", 0.1676, 0.8324, 0.3989], ["Rh", "9b", 0.167, 0.833, 0.8995], ["Sn", "3a", 0, 0, 0.6308]], "relaxed_in": "r²SCAN", "starting_structure": "a calculated one from the Alexandria database"}, "values": {"plasma_frequency_eV": 3.26, "rms_fermi_velocity_1e5_m_per_s": 3.1, "resistivity_times_mean_free_path_1e-16_ohm_m2": 16.3, "lowest_plasma_frequency_eV": 2.96, "highest_plasma_frequency_eV": 3.4, "resistivity_times_mean_free_path_along_best_axis_1e-16_ohm_m2": 15.0, "resistivity_times_mean_free_path_along_worst_axis_1e-16_ohm_m2": 19.7}, "ground_state": {"method": "r²SCAN", "program": "dft", "energy_above_hull_meV_per_atom": 45, "magnetic_order": "none"}, "notes_on_the_results": {"notes": ["The plasma frequency is 3.40 eV in the ab plane and 2.96 along c, with a root mean square of 3.26. On their own k-mesh, these sums have 0.74 states per eV and atom at the Fermi level.", "The resistivity times λ is 15.0 × 10⁻¹⁶ Ω m² in the ab plane and 19.7 along c, with a harmonic mean of 16.3."]}, "run_times": {"this_property": ["r²SCAN single point with band energies (12 atoms, 256 k-points, bands at 48 k-points): 38 s on 4 vCPUs (Intel Xeon).", "r²SCAN single point with band energies, 4 runs (12 atoms, 256 k-points): from 16 s (bands at 132 k-points) to 48 s (bands at 320 k-points) on 16 vCPUs, summing to 1.9 min.", "BoltzTraP2, band interpolation and Boltzmann transport, 3 runs (12 atoms, 8 bands): from 3 s (48 irreducible k-points) to 3 s (290 irreducible k-points) on 4 vCPUs (Intel Xeon), summing to 9 s.", "Together these used 34 vCPU-minutes."]}}